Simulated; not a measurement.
{"series": "on bare InAs(110): MMe₃ dissociates at its bond to Me", "what_changes": "the central atom M", "about": "These values are gathered from the members' own records, and the series may have further members that aren't given here. A pair of members is compared in the methods that have both. The methods disagree on it if two put it in opposite orders, each by more than any stated margin, and it's otherwise too close to tell if one is within that margin. Signs are counted likewise. A percentage is null where the mean size is within the margin. Agreement between methods doesn't show that they're right.", "quantities": [{"quantity": "the adsorption energy, in eV", "methods_and_checks": ["Plane-wave PAW DFT on slabs in the DFT code, with no zero-point terms. A learned potential proposed the structures, r²SCAN+rVV10 converged them, and any other method is a single point on those. This sort of step missed our check against measurements. Against 2 measured activation energies of water's and methanol's sticking on Si(001), with zero-point terms added, r²SCAN+rVV10 was off by 0.45 eV on average (123% of their mean size), and too low in each. On the same structures the error was 0.27 eV (74%) in HSE06-D3(BJ), 0.33 eV (92%) in rev-vdW-DF2, 0.15 eV (40%) in RPBE. An apparent activation energy of sticking is only a rough measure of the saddle's energy from the gas. No precursor was checked. RPBE has no dispersion term, so can put a state that dispersion binds, as it does a large adsorbed molecule, far too high. The methods' agreement is therefore also counted without it."], "members": [{"member": "Al (monomer)", "r²SCAN+rVV10": -1.26, "HSE06-D3(BJ)": -1.4, "rev-vdW-DF2": -0.99, "RPBE": -0.08, "ωB97M-V": -1.22}, {"member": "In", "note": "Its own record lists a doubt. A deeper minimum, in which a bond had already parted, isn't counted.", "r²SCAN+rVV10": -1.26, "HSE06-D3(BJ)": -1.38, "rev-vdW-DF2": -0.96, "RPBE": 0.03, "ωB97M-V": -1.19}], "agreement": {"margin": 0.03, "all methods but RPBE": {"on_each_member's_sign": {"agree": 2, "disagree": 0}, "on_each_pair's_order": {"agree": 0, "disagree": 0, "too_close_to_tell": 1}}, "all methods": {"on_each_member's_sign": {"agree": 1, "disagree": 0, "too_close_to_tell": 1}, "on_each_pair's_order": {"agree": 0, "disagree": 0, "too_close_to_tell": 1}}, "HSE06-D3(BJ) against r²SCAN+rVV10": {"on_each_member's_sign": {"agree": 2, "disagree": 0}, "on_each_pair's_order": {"agree": 0, "disagree": 0, "too_close_to_tell": 1}, "mean_difference": -0.13, "mean_absolute_difference_as_percent_of_the_mean_size": 10.3, "mean_absolute_difference_in_changes_between_members_as_percent_of_their_mean_size": null}, "rev-vdW-DF2 against r²SCAN+rVV10": {"on_each_member's_sign": {"agree": 2, "disagree": 0}, "on_each_pair's_order": {"agree": 0, "disagree": 0, "too_close_to_tell": 1}, "mean_difference": 0.285, "mean_absolute_difference_as_percent_of_the_mean_size": 22.6, "mean_absolute_difference_in_changes_between_members_as_percent_of_their_mean_size": null}, "ωB97M-V against r²SCAN+rVV10": {"on_each_member's_sign": {"agree": 2, "disagree": 0}, "on_each_pair's_order": {"agree": 0, "disagree": 0, "too_close_to_tell": 1}, "mean_difference": 0.055, "mean_absolute_difference_as_percent_of_the_mean_size": 4.4, "mean_absolute_difference_in_changes_between_members_as_percent_of_their_mean_size": null}, "RPBE against r²SCAN+rVV10": {"on_each_member's_sign": {"agree": 1, "disagree": 0, "too_close_to_tell": 1}, "on_each_pair's_order": {"agree": 0, "disagree": 0, "too_close_to_tell": 1}, "mean_difference": 1.23, "mean_absolute_difference_as_percent_of_the_mean_size": 98.0, "mean_absolute_difference_in_changes_between_members_as_percent_of_their_mean_size": null}}}, {"quantity": "the reaction energy, in eV", "methods_and_checks": ["Plane-wave PAW DFT on slabs in the DFT code, with no zero-point terms. A learned potential proposed the structures, r²SCAN+rVV10 converged them, and any other method is a single point on those. This sort of step missed our check against measurements. Against 2 measured activation energies of water's and methanol's sticking on Si(001), with zero-point terms added, r²SCAN+rVV10 was off by 0.45 eV on average (123% of their mean size), and too low in each. On the same structures the error was 0.27 eV (74%) in HSE06-D3(BJ), 0.33 eV (92%) in rev-vdW-DF2, 0.15 eV (40%) in RPBE. An apparent activation energy of sticking is only a rough measure of the saddle's energy from the gas. No precursor was checked. RPBE has no dispersion term, so can put a state that dispersion binds, as it does a large adsorbed molecule, far too high. The methods' agreement is therefore also counted without it."], "members": [{"member": "Al (monomer)", "note": "In ωB97M-V another of its products lies lower.", "r²SCAN+rVV10": -1.11, "HSE06-D3(BJ)": -1.3, "rev-vdW-DF2": -0.85, "RPBE": -0.08, "ωB97M-V": -1.08}, {"member": "In", "note": "Its own record lists a doubt. A deeper minimum, in which a bond had already parted, isn't counted.", "r²SCAN+rVV10": -1.51, "HSE06-D3(BJ)": -1.72, "rev-vdW-DF2": -1.21, "RPBE": -0.17, "ωB97M-V": -1.59}], "agreement": {"margin": 0.03, "all methods but RPBE": {"on_each_member's_sign": {"agree": 2, "disagree": 0}, "on_each_pair's_order": {"agree": 1, "disagree": 0}}, "all methods": {"on_each_member's_sign": {"agree": 2, "disagree": 0}, "on_each_pair's_order": {"agree": 1, "disagree": 0}}, "HSE06-D3(BJ) against r²SCAN+rVV10": {"on_each_member's_sign": {"agree": 2, "disagree": 0}, "on_each_pair's_order": {"agree": 1, "disagree": 0}, "mean_difference": -0.2, "mean_absolute_difference_as_percent_of_the_mean_size": 15.3, "mean_absolute_difference_in_changes_between_members_as_percent_of_their_mean_size": 5.0}, "rev-vdW-DF2 against r²SCAN+rVV10": {"on_each_member's_sign": {"agree": 2, "disagree": 0}, "on_each_pair's_order": {"agree": 1, "disagree": 0}, "mean_difference": 0.28, "mean_absolute_difference_as_percent_of_the_mean_size": 21.4, "mean_absolute_difference_in_changes_between_members_as_percent_of_their_mean_size": 10.0}, "ωB97M-V against r²SCAN+rVV10": {"on_each_member's_sign": {"agree": 2, "disagree": 0}, "on_each_pair's_order": {"agree": 1, "disagree": 0}, "mean_difference": -0.025, "mean_absolute_difference_as_percent_of_the_mean_size": 4.2, "mean_absolute_difference_in_changes_between_members_as_percent_of_their_mean_size": 27.5}, "RPBE against r²SCAN+rVV10": {"on_each_member's_sign": {"agree": 2, "disagree": 0}, "on_each_pair's_order": {"agree": 1, "disagree": 0}, "mean_difference": 1.19, "mean_absolute_difference_as_percent_of_the_mean_size": 90.5, "mean_absolute_difference_in_changes_between_members_as_percent_of_their_mean_size": 77.5}}}]}